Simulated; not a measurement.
{"formula": "Ag3CuS2", "space_group": "I4_1/amd", "property": "relaxed structure and ground state", "method": {"name": "r²SCAN0", "program": "dft", "in_general": "The crystal is relaxed with density functional theory in a plane-wave PAW code, using r²SCAN0, a hybrid of r²SCAN with a quarter of exact exchange, with spin. DFT starts from a learned potential's guess (PET-MAD or PET-OMat) where that lies near the starting structure, and from the starting structure too where the guess goes far. A few collinear magnetic orders are tried wherever a moment survives, and the relaxation keeps the starting symmetry unless such an order lowers it. All this is at 0 K, for perfectly ordered crystals, without zero-point energy, spin–orbit coupling, a Hubbard U or long-range dispersion forces. Here r²SCAN relaxes each crystal first and searches its magnetic orders. r²SCAN0 then relaxes it again on a coarser k-mesh, and its energy is corrected to the usual mesh by the change that r²SCAN shows between the two. In HSE06, where we tested it, that leaves an error of about 2 meV per atom in an insulator, and up to 20 in a metal. Where both functionals give a crystal no moments and a gap of over 0.15 eV, and r²SCAN shows that the coarser mesh displaces its structure, that is corrected in the same way.", "caveats": ["r²SCAN0 is meant for wide gaps. In our tests, those that it put under 5 eV were 0.8 eV too wide on average."]}, "values": {"volume_Å3_per_atom": 18.7, "density_g_per_cm3": 6.68, "formation_energy_eV_per_atom": -0.237, "band_gap_eV": 1.92, "least_direct_gap_eV": 1.92, "magnetic_order": "none"}, "structure": {"origin_choice": 2, "cell": {"a": 8.721, "c": 11.8}, "sites": [["Ag", "8c", 0, 0, 0], ["Ag", "16g", 0.3119, 0.5619, 0.875], ["Cu", "8e", 0, 0.25, 0.2183], ["S", "16h", 0, 0.0026, 0.215]], "relaxed_in": "r²SCAN0", "starting_structure": "a measured one from the Crystallography Open Database", "before_relaxation": {"space_group": "I4_1/amd", "origin_choice": 2, "cell": {"a": 8.671, "c": 11.757}, "sites": [["Ag", "8c", 0, 0, 0], ["Ag", "16g", 0.3119, 0.5619, 0.875], ["Cu", "8e", 0, 0.25, 0.2153], ["S", "16h", 0, 0.001, 0.2125]]}}, "measured": ["Measured at an unlisted temperature: a = 8.671 Å and c = 11.757 Å (Baker et al., Australian Journal of Chemistry, 1992; COD 9012598). The relaxed volume is 1.5% larger. In the measured cell, the relaxed fractional coordinates put every atom within 0.04 Å of its measured place."], "notes_on_the_results": {"notes": ["Relaxed Ag₃CuS₂: space group I4_1/amd, 24 atoms in the primitive cell, 18.70 Å³ per atom, 6.68 g/cm³", "Neighbours: Ag1 has 6 S (2 at 2.54 and 4 at 3.13 Å, the nearest two 180° apart) and 4 Ag at 3.14 Å [AgS₆ octahedron, uneven bonds, angles 83 to 97°]. Ag2 has 4 S (2 at 2.55 and 2 at 2.97 Å, the nearest two 144° apart), 2 Cu at 2.97 Å and 6 Ag (4 at 3.14 and 2 at 3.28 Å). Cu has 2 S at 2.16 Å (178° apart) and 4 Ag at 2.97 Å. S has 1 Cu at 2.16 Å and 7 Ag (3 at 2.54 to 2.55 and 4 at 2.97 to 3.13 Å). The shortest Cu–Cu distance is 3.70 Å.", "Formation energy: −0.237 eV per atom, from fcc Ag (space group Fm-3m), fcc Cu (space group Fm-3m) and orthorhombic S₈ (space group Fddd).", "Magnetism: no moments. No lower state with moments came from a search in r²SCAN, or from a start with high spins in r²SCAN0.", "r²SCAN had relaxed the crystal to 18.32 Å³ per atom.", "Band gap (r²SCAN0): 1.92 eV, direct, at Γ. On this structure r²SCAN's gap is 0.53 eV, and direct. r²SCAN0 is meant for wide gaps. In our tests, those that it put under 5 eV were 0.8 eV too wide on average."]}, "run_times": {"this_calculation": ["r²SCAN single point, 5 runs (24 atoms): from 8 s (3×3×3 k-mesh) to 37 s (128 k-points) on 4 vCPUs (AMD EPYC), summing to 1.9 min.", "r²SCAN relaxation (24 atoms, 75 k-points, 7 steps): 22 s on 16 vCPUs (AMD EPYC).", "r²SCAN0 single point, 2 runs (24 atoms, 3×3×3 k-mesh): 54 s and 97 s (spin-polarised) on 32 vCPUs.", "r²SCAN0 single point (24 atoms, 45 k-points): 57 s on 16 vCPUs (AMD EPYC).", "r²SCAN0 single point, 2 runs (24 atoms, 3×3×3 k-mesh): 2.0 min and 3.6 min (spin-polarised) on 32 vCPUs.", "PBEsol+U single point (24 atoms, 2×2×2 k-mesh, spin-polarised): 7 s on 4 vCPUs (AMD EPYC).", "r²SCAN0 relaxation (24 atoms, 3×3×3 k-mesh, 6 steps): 2.4 min on 32 vCPUs (Intel Xeon).", "r²SCAN single point with band energies (24 atoms, 75 k-points, bands at 59 k-points): 17 s on 16 vCPUs (AMD EPYC).", "r²SCAN single point with band energies (24 atoms, 75 k-points, bands at 3 k-points): 13 s on 4 vCPUs (AMD EPYC).", "Together these used 6.2 vCPU-hours."]}}